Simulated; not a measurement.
{"formula": "Yb3InC", "space_group": "Pm-3m", "property": "optical response and colour of a metal", "method": {"name": "r²SCAN", "program": "dft", "known_error": "In our tests on 21 metals, its reflectance near 633 nm missed the measured one by 4 percentage points in the median, but by 19 to 28 in copper, TiN and AuAl₂, and in an earlier test by 38 in VN."}, "notes": ["The spectrum is that of independent particles, without local fields or spin–orbit coupling. The free electrons' damping isn't calculated, but taken as 0.1 eV. The transitions between bands are smeared by 0.1 eV, and their lifetimes, which would smooth peaks and dips, are left out.", "A reflectance is a flat surface's at normal incidence, and the colour is that of its mirror reflection in daylight. They and ε are means over polarisations. The film is free-standing and has that mean ε, and the sunlight is AM1.5G. The sphere is far smaller than the wavelength, and a value for a range is a mean over photon energy. The dip is the lowest clear local minimum from 390 to 750 nm, and its place is only rough.", "These are the figures of the magnetic order that is given, and can change much with that order. The plasma energy and colour can be far off if the moments are false. Correlation, which makes the electrons of a narrow f band heavier, is left out, so the real plasma energies are probably lower. r²SCAN misplaces the f levels of Yb, so the transitions from or to them are unreliable.", "The lowest plasmon is taken as the first energy at which ε₁ rises through zero with an ε₂ under 2, or under 5 if that zero is sharp. The strongest peak of energy loss can lie far higher. Over 8 eV ε₁ often grazes zero, so the plasmon can be many eV wide, and another zero could have counted. Its energy hasn't been tested against measurement.", "The remaining notes are on the crystal's structure and ground state.", "r²SCAN binds trivalent Yb too weakly, by about 0.6 eV for each Yb atom beyond its usual error, and divalent YbCl₂ by 0.4, in our tests against measurement. It also puts Yb's filled 4f levels too high, which narrows the gap of a compound of divalent Yb or closes it.", "r²SCAN can give a metal moments that are too large, or that the real one lacks, and can choose the wrong order."], "caution": "The crystal's structure or ground state is in some doubt; see the notes after the results.", "structure": {"cell": {"a": 4.887}, "sites": [["Yb", "3c", 0, 0.5, 0.5], ["In", "1a", 0, 0, 0], ["C", "1b", 0.5, 0.5, 0.5]], "relaxed_in": "r²SCAN", "starting_structure": "a calculated one from the Materials Project"}, "values": {"unscreened_plasma_energy_of_free_electrons_eV": 2.67, "lowest_plasmon_eV": 13.59, "interband_onset_eV": null, "reflectance_percent": {"450 nm": 35, "550 nm": 36, "633 nm": 39, "650 nm": 38}, "permittivity_at_633_nm": {"ε1": 4.1, "ε2": 11}, "dip_in_reflectance": {"wavelength_nm": 740, "reflectance_percent": 30}, "interband_ε2": {"0.5 eV": 76, "0.75 eV": 31, "1 eV": 12, "1.25 eV": 7.8, "1.5 eV": 7.4, "2 eV": 11, "3 eV": 11, "5 eV": 5.1}, "colour_CIELAB": {"L*": 67, "a*": 2, "b*": 1, "C*": 3}, "sunlight_absorbed_by_an_opaque_piece_percent": 54, "daylight_through_a_10_nm_film_percent": 42, "absorption_of_a_small_sphere_in_water_um2_per_um3": {"400 to 700 nm": 16, "700 to 1350 nm": 12}, "mean_interband_ε2_from_800_to_2500_nm": 23}, "ground_state": {"method": "r²SCAN", "program": "dft", "energy_above_hull_meV_per_atom": 48, "magnetic_order": "ferromagnetic"}, "notes_on_the_results": {"notes": ["The mean ε₁ first rises through zero at 1.43 eV, but with an ε₂ of 7.7 that is too damped to count as a plasmon. The lowest zero that is sharp, or has little loss, is the plasmon at 13.59 eV.", "Up to 8 eV, the mean ε₂ of the transitions between bands has a local peak of 14 at 3.2 eV. It is already over 1 at 0.3 eV, the lowest energy that is looked at, so no onset is given. A clear window, in which it stays under 1 just above the plasmon, is looked for only where the plasmon lies under 5 eV.", "Between 0.5 and 5 eV, a small sphere of it in water absorbs with its most prominent peak at 4.44 eV, where its cross-section for each volume is 96 μm² per μm³ and ε is −2.4 + 4.7i. The sphere's plasmon needs ε₁ near −3.5 and a small ε₂.", "The remaining notes are on the crystal's structure and ground state.", "One compound that might be among its lowest competing phases, Yb₂₈In₁₁ (structure by analogy, space group Imm2, with 39 atoms in its primitive cell), went uncalculated, so the energy above the hull may be too low.", "Spin–orbit coupling takes the ground state's density of states at the Fermi level from 2.33 to 3.20 per eV per atom. So large a change may come from a sharp peak, and is then unreliable."]}, "run_times": {"this_property": ["r²SCAN single point with independent-particle optics (5 atoms, 686 k-points, 49 empty bands, spin-polarised): 3.9 min on 4 vCPUs (AMD EPYC)."]}}